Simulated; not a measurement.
{"formula": "CoMoO3(SeO3)·H2O", "space_group": "P-1", "property": "refractive index and optical absorption", "method": {"name": "r²SCAN+U by independent particles, moved to HSE06's gap, without excitons, local fields, phonons or spin–orbit coupling", "program": "dft", "known_error": "We have no test on magnets, and in our tests on 54 other crystals with direct gaps over 1.2 eV, it missed the refractive index measured below the gap by 3% on average."}, "notes": ["In a magnet one shift for all transitions is crude, and those within an ion's own shell, which colour many such crystals, are missing.", "The onsets share the error of HSE06's gap. In our tests on 44 magnetic insulators of 3d metals, HSE06 missed the measured gap, mostly an edge of absorption, by 0.7 eV on average, and was usually too wide.", "The remaining notes are on the crystal's structure and ground state.", "In our tests on oxides, the gap in r²SCAN with a U missed measured ones by 0.5 eV on average, and was about as often too wide as too narrow.", "r²SCAN+U can choose the wrong magnetic order, or give one to a crystal that really has none."], "values": {"refractive_index_at_long_wavelengths": 2.08, "electronic_permittivity": 4.31, "refractive_index_at_589_nm": 2.16, "refractive_index_at_589_nm_by_polarisation": {"at 45° from a": 2.01, "at 51° from c": 2.18, "at 40° from b": 2.27}, "birefringence_at_long_wavelengths": 0.232, "birefringence_at_589_nm": 0.264, "abbe_number": 16, "onset_of_direct_absorption_at_1_per_μm_eV": 3.42, "onset_above_band_gap_eV": 0.07, "onset_of_direct_absorption_at_10_per_μm_eV": 3.8, "direct_absorption_at_589_nm_per_μm": 0, "efficiency_of_an_ideal_solar_cell_0.5_μm_thick_by_direct_absorption_percent": 1.6}, "structure": {"cell": {"a": 4.973, "b": 6.623, "c": 8.876, "alpha": 91.04, "beta": 97.75, "gamma": 110.07}, "sites": [["Co", "1a", 0, 0, 0], ["Co", "1h", 0.5, 0.5, 0.5], ["Mo", "2i", 0.2056, 0.9052, 0.6056], ["H", "2i", 0.384, 0.3644, 0.1366], ["H", "2i", 0.4624, 0.7411, 0.9809], ["Se", "2i", 0.1405, 0.6885, 0.2415], ["O", "2i", 0.1459, 0.9583, 0.7864], ["O", "2i", 0.1636, 0.1897, 0.5104], ["O", "2i", 0.2152, 0.7838, 0.0735], ["O", "2i", 0.2688, 0.6619, 0.6048], ["O", "2i", 0.3341, 0.5261, 0.2776], ["O", "2i", 0.3572, 0.2559, 0.0541], ["O", "2i", 0.3677, 0.9145, 0.3712]], "relaxed_in": "r²SCAN+U (U = 2.3 eV on Co and 2.7 eV on Mo)", "starting_structure": "a calculated one from the Materials Project"}, "ground_state": {"method": "r²SCAN+U", "program": "dft", "energy_above_hull_meV_per_atom": 0, "magnetic_order": "antiferromagnetic"}, "notes_on_the_results": {"notes": ["Every transition is moved up by 0.66 eV, which makes the least direct gap 3.39 eV, as in HSE06. The band gap in HSE06 is 3.35 eV, and without phonons nothing is absorbed between the two.", "The transition across r²SCAN+U's least direct gap is weak: its Kane energy 2|p|²/m is 0.03 eV, as a mean over polarisations. The first transition at that point whose mean Kane energy is 1 eV or more lies 2.34 eV higher.", "Some polarisation reaches 1 per μm at 3.39 eV, and at 3.53 eV all of them do, a spread of 0.14 eV. The first polarisation lies at 45° from c and the last at 48° from b, 82° apart.", "Up to 10 eV, the mean ε₂, smoothed by 0.1 eV, has peaks of 4.1 at 5.7 eV and 4.1 at 8.0 eV."]}, "run_times": {"this_property": ["HSE06 single point with band energies (48 atoms, 20 k-points, bands at 8 k-points, spin-polarised): 3.4 min on 32 vCPUs (AMD EPYC).", "r²SCAN+U single point with independent-particle optics (48 atoms, 84 k-points, 42-point k-mesh for the optics, 347 bands, k·p interpolation between the k-points, spin-polarised): 3.9 min on 16 vCPUs (AMD EPYC).", "r²SCAN+U single point with independent-particle optics (48 atoms, 84 k-points, 1 k-point for the optics, 110 empty bands, spin-polarised): 7.2 min on 16 vCPUs (AMD EPYC).", "Together these used 4.7 vCPU-hours."]}}